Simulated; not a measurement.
{"formula": "MgV(CO3)2", "space_group": "R-3", "property": "lattice thermal conductivity", "of": {"temperature_K": 300}, "method": {"name": "the phonons' Boltzmann equation with three-phonon, four-phonon and isotope scattering but none by spins, and wave-like tunnelling between branches, on forces from r²SCAN+U", "program": "The DFT code, phono3py 4.13 and FourPhonon 1.3, with our own scripts for the force constants", "known_error": "In our test of r²SCAN near 300 K on 44 crystals that are bonded in three dimensions, it lay typically 13% above single crystals' measured values and 50% above polycrystals', and one in ten was off by a factor of 2. None of those was a metal or a magnet, or held hydrogen."}, "notes": ["The conductivity is a mean over directions, for the perfect lattice as it is at 0 K, whether or not that survives to this temperature.", "The force constants were fitted to the forces in 70 randomly displaced supercells, with Born charges found by perturbation theory with PBEsol+U, on the crystal as relaxed in that, with a U of 2.4 eV on V.", "The strongest bonds set the cubic forces' share, which says little of a loosely held atom.", "The carriers' medians are weighted by the heat that each mode carries, and that of the free path needn't be the product of the other two. These medians follow whichever modes still carry the heat, so more scattering can raise them.", "Branches are counted from the lowest at each wavevector.", "The phonons' mesh has 1,089 wavevectors, and a listed mode's share of the heat is that of all its equivalent wavevectors together. The modes nearest Γ also stand for the longer waves that the mesh misses, so their shares, and those of the lowest frequencies, depend on the mesh.", "Tunnelling between branches is in the conductivity, and is left out of the shares of the heat and of the medians.", "The grains' walls are taken to scatter every phonon. The values by axis within one grain include tunnelling.", "The crystal is taken as perfectly ordered, and any mixing of its elements on one kind of site, as in a solid solution, would usually lower the conductivity, and greatly if their masses differ widely.", "The heat capacity and the diffusivity too are the vibrations' alone.", "Wavevectors q are in the reciprocal axes of the conventional cell.", "The remaining notes are on the crystal's structure and ground state.", "In our tests on oxides, the gap in r²SCAN with a U missed measured ones by 0.5 eV on average, and was about as often too wide as too narrow.", "r²SCAN+U can choose the wrong magnetic order, or give one to a crystal that really has none."], "structure": {"cell": {"a": 4.689, "c": 15.048}, "sites": [["Mg", "3a", 0, 0, 0], ["V", "3b", 0, 0, 0.5], ["C", "6c", 0, 0, 0.2515], ["O", "18f", 0.0085, 0.2782, 0.7487]], "relaxed_in": "r²SCAN+U (U = 1 eV on V)", "starting_structure": "a calculated one from the Open Quantum Materials Database"}, "values": {"conductivity_W_per_m_K": 18, "conductivity_by_axis_W_per_m_K": {"a": 19, "b": 19, "c": 15}, "isotopically_pure_conductivity_W_per_m_K": 18, "conductivity_in_100_nm_grains_W_per_m_K": 13, "conductivity_by_axis_within_one_100_nm_grain_W_per_m_K": {"a": 14, "b": 14, "c": 11}, "frequency_below_which_heat_is_carried_in_100_nm_grains_cm-1": {"50%": 150, "90%": 271}, "percent_of_heat_by_the_lowest_three_branches_in_100_nm_grains": 67, "lattice_thermal_diffusivity_mm2_per_s": 6.7, "isochoric_heat_capacity_MJ_per_m3_K": 2.61, "heat_carriers": {"median_free_path_nm": 28, "median_speed_km_per_s": 3.8, "median_lifetime_ps": 7.1, "percent_of_heat_capacity_that_carries_half_the_heat": 3.5}, "frequency_below_which_heat_is_carried_cm-1": {"50%": 135, "90%": 254}, "percent_of_heat_by_frequency_cm-1": {"0 to 50": 11, "50 to 100": 20, "100 to 150": 28, "150 to 200": 19, "200 to 250": 11, "250 to 300": 7, "over 300": 4}, "percent_of_heat_by_branch": {"1": 25, "2": 25, "3": 24, "4": 6, "5": 4, "6": 3, "7 to 30": 13}, "modes_that_carry_the_most_heat": [{"branch": 3, "at": "q = (1/11, 0, 0)", "equivalent_wavevectors": 6, "frequency_cm-1": 66, "speed_km_per_s": 8.8, "lifetime_ps": 16, "percent_of_heat": 2.9}, {"branch": 2, "at": "q = (1/11, 0, 0)", "equivalent_wavevectors": 6, "frequency_cm-1": 39, "speed_km_per_s": 5.5, "lifetime_ps": 34, "percent_of_heat": 2.5}, {"branch": 3, "at": "q = (0, 0, 1/3)", "equivalent_wavevectors": 2, "frequency_cm-1": 48, "speed_km_per_s": 6.4, "lifetime_ps": 60, "percent_of_heat": 2.2}, {"branch": 3, "at": "q = (0, 1/11, 1/3)", "equivalent_wavevectors": 6, "frequency_cm-1": 75, "speed_km_per_s": 7.2, "lifetime_ps": 18, "percent_of_heat": 2.0}, {"branch": 1, "at": "q = (1/11, 0, 1/3)", "equivalent_wavevectors": 6, "frequency_cm-1": 41, "speed_km_per_s": 4.0, "lifetime_ps": 46, "percent_of_heat": 1.6}, {"branch": 2, "at": "q = (1/11, 0, 1/3)", "equivalent_wavevectors": 6, "frequency_cm-1": 42, "speed_km_per_s": 4.1, "lifetime_ps": 45, "percent_of_heat": 1.6}, {"branch": 1, "at": "q = (0, 1/11, 1/3)", "equivalent_wavevectors": 6, "frequency_cm-1": 46, "speed_km_per_s": 4.6, "lifetime_ps": 29, "percent_of_heat": 1.3}, {"branch": 3, "at": "q = (1/11, 1/11, 0)", "equivalent_wavevectors": 6, "frequency_cm-1": 111, "speed_km_per_s": 8.1, "lifetime_ps": 9.5, "percent_of_heat": 1.1}], "heat_capacity_weighted_anharmonic_linewidth_percent_of_frequency": 0.84, "cubic_forces_at_classical_thermal_displacements_percent_of_harmonic": 12, "four_phonon_percent_of_heat_carrying_phonons_scattering": 9, "tunnelling_percent_of_conductivity": 1}, "ground_state": {"method": "r²SCAN+U", "program": "dft", "energy_above_hull_meV_per_atom": 15, "magnetic_order": "antiferromagnetic"}, "notes_on_the_results": {"notes": ["The forces are those of the antiferromagnetic state that was calculated, at 0 K. Its spins then have less symmetry than the crystal, so the fit averages the force constants over their domains, and misses the harmonic forces by 0.6%. Heat that the spins carry is left out, and so is their scattering of phonons. That scattering would lower the lattice's part, above all where the spins are disordered. In our test at 300 K, MnF₂, MnO and MnTe, and NiO and Fe₂O₃ with a U, came out at 0.7 to 1.4 times their measured conductivities, but Cr₂O₃ at 3.4 times.", "The conductivity would be 12% higher without four-phonon scattering, and 1% higher in the relaxation-time approximation.", "Our own correction for the longest sound waves, which phono3py's mesh samples poorly, gives 8% of the conductivity.", "By the fitted force constants, the lowest optical mode at Γ is 222 cm⁻¹, with 84% of its kinetic energy on O; and the lowest mode of the waves that double the cell, at q = (0, 0, 3/2), is 129 cm⁻¹, moving the atoms mostly perpendicular to c, with 47% of its kinetic energy on O, 41% on V and 11% on C. A mode can be low because its atoms are heavy, so these shares needn't show which atom is held most loosely.", "A separate calculation of its harmonic spectrum, by frozen waves, found no imaginary mode at its own wavevectors."]}, "run_times": {"this_property": ["Drawing of randomly displaced supercells: 2 s on 4 vCPUs (AMD EPYC).", "r²SCAN+U single point, 74 runs (spin-polarised): from 9 s (80 atoms, 4 k-points) to 42 s (100 atoms, 12 k-points) on 16 vCPUs, summing to 23 min.", "PBEsol+U single point (20 atoms, 54 k-points, spin-polarised): 14 s on 4 vCPUs (AMD EPYC).", "PBEsol+U single point (20 atoms, 224 k-points, spin-polarised): 11 s on 16 vCPUs (AMD EPYC).", "PBEsol+U relaxation (20 atoms, 54 k-points, spin-polarised, 6 steps): 8 s on 16 vCPUs (AMD EPYC).", "PBEsol+U single point with band energies, 3 runs (20 atoms, 224 k-points, spin-polarised): from 15 s (bands at 74 k-points) to 30 s (bands at 200 k-points) on 16 vCPUs (AMD EPYC), summing to 61 s.", "PBEsol+U DFPT permittivity and Born charges with their ground state (20 atoms, 72 k-points, further k-points of its own for the field's response, spin-polarised): 28 s on 16 vCPUs (AMD EPYC).", "phono3py and FourPhonon, phonon Boltzmann transport with three-phonon scattering and randomly sampled four-phonon processes, after a fit of force constants to given forces (10 atoms, 1,089 three-phonon q-points): 3.4 min on 16 vCPUs (Intel Xeon).", "Together these used 7.6 vCPU-hours."]}}